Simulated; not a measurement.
{"formula": "MgHgTe2", "space_group": "P-4m2", "property": "infrared spectrum", "method": {"name": "r²SCAN+rVV10, from the harmonic vibrations at Γ and the Born charges, with the response to a field in r²SCAN", "program": "dft", "known_error": "In our tests of r²SCAN on 200 measured infrared and Raman lines of 41 crystals, half of the frequencies were within 1.6% and nine in ten within 7%, soft ones worst, but no intensity was compared with a measurement."}, "notes": ["By symmetry, the optical modes are A1, seen in Raman spectra alone; and 2B2 + 3E, seen in both Raman and infrared spectra.", "Only a few kinds of bond are examined in naming a mode's motion, so it may also stretch others.", "The lines are at their harmonic, transverse frequencies. Stability away from Γ wasn't calculated. Intensities are areas, averaged over directions and for a mole of the formula as it's written. A relative one has the largest as 100, and is null where symmetry forbids the line. Brackets give the direction of the field that is absorbed. Only the main shares of the kinetic energy are given.", "The values leave out spin–orbit coupling.", "The remaining notes are on the crystal's structure and ground state.", "Without spin–orbit coupling, a narrow gap in r²SCAN+rVV10 of a compound of Sb, Te, Hg or Tl can be too wide as well as too narrow.", "With spin–orbit coupling a gap in r²SCAN+rVV10 is usually too narrow, so it needn't be nearer the real one than the gap without."], "values": {"infrared_active_lines": 5, "strongest_line_cm-1": 250, "its_intensity_km_per_mol": 318, "total_intensity_km_per_mol": 800, "highest_polar_longitudinal_frequency_cm-1": 277, "lines": [{"frequency_cm-1": 28, "symmetry": "E (⊥ c)", "relative_intensity": 5, "raman_active": true, "kinetic_energy": "Te 56%, Hg 33%"}, {"frequency_cm-1": 103, "symmetry": "B2 (∥ c)", "relative_intensity": 22, "raman_active": true, "kinetic_energy": "Hg 58%, Te 41%", "motion": "stretches Hg–Te"}, {"frequency_cm-1": 120, "symmetry": "E (⊥ c)", "relative_intensity": 51, "raman_active": true, "kinetic_energy": "Te 74%, Hg 26%", "motion": "stretches Hg–Te"}, {"frequency_cm-1": 126, "symmetry": "A1", "relative_intensity": null, "raman_active": true, "kinetic_energy": "Te 100%"}, {"frequency_cm-1": 250, "symmetry": "E (⊥ c)", "relative_intensity": 100, "raman_active": true, "kinetic_energy": "Mg 83%, Te 17%", "motion": "stretches Mg–Te"}, {"frequency_cm-1": 255, "symmetry": "B2 (∥ c)", "relative_intensity": 74, "raman_active": true, "kinetic_energy": "Mg 94%", "motion": "stretches Mg–Te"}]}, "structure": {"cell": {"a": 4.606, "c": 6.416}, "sites": [["Mg", "1a", 0, 0, 0], ["Hg", "1c", 0.5, 0.5, 0.5], ["Te", "2g", 0, 0.5, 0.2432]], "relaxed_in": "r²SCAN+rVV10", "starting_structure": "a calculated one from the Open Quantum Materials Database"}, "ground_state": {"method": "r²SCAN+rVV10", "program": "dft", "energy_above_hull_meV_per_atom": 15, "magnetic_order": "none"}, "notes_on_the_results": {"notes": ["The Born charges, as means over directions and each element's atoms, are 1.91 for Mg, 2.71 for Hg and −2.31 for Te."]}, "run_times": {"this_property": ["r²SCAN+rVV10 finite-difference Γ-point phonons with their ground state (4 atoms, 150 k-points): 18 s on 16 vCPUs (AMD EPYC).", "r²SCAN DFPT permittivity and Born charges with their ground state (4 atoms, 150 k-points, 700-point k-mesh for the density and further k-points of its own for the field's response): 96 s on 4 vCPUs (AMD EPYC).", "Together these used 11 vCPU-minutes."]}}